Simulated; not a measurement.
{"formula": "SiTeI", "space_group": "C2/m", "property": "orbital make-up of the electronic states", "method": {"name": "r²SCAN+rVV10, with Löwdin's projections of the states", "program": "our DFT code", "known_error": "In our tests on 61 crystals, our DFT code and VASP agreed within 0.05 eV on a centre and 1 point on a share nine times in ten, but another choice of orbitals often changes a share by 10 to 60% of itself, and typically moves a centre by 0.1 eV, or by 0.3 for an early metal's d and 0.7 for a metal's p."}, "notes": ["Our DFT code projects the states on free atoms' orbitals, made orthogonal by Löwdin's method, and our own script averages over energy, so counts and shares are approximate.", "A shell's centre is the mean energy of the middle 80% of its filled states, over all its element's atoms, and its marks are the means around their 10% and 90% points. Its count includes its share of the bonds, so a formally empty shell has one too.", "Energies are from the valence-band top, and states are counted down to −17 eV. A shell may have gaps between its marks, so its centre is a mean and needn't be a level. Weight in a distant band can pull a mark far out, and the centre too.", "The shares of the highest filled and the lowest empty state are means over any states that are degenerate with them. Those within 0.3 eV can differ, since a flatter band nearby can outweigh that state.", "The rest of the states lies in shells that aren't named, such as most elements' outer s, or in no orbital, as between the atoms.", "These states are calculated without spin–orbit coupling, which would split I 5p and Te 5p.", "The remaining notes are on the crystal's structure and ground state.", "The gap in r²SCAN+rVV10 is typically 20 to 30% too narrow, by our tests."], "caution": "The crystal's structure or ground state is in some doubt; see the notes after the results.", "values": {"filled_shells": {"Si 3p": {"electrons_per_atom": 2.5, "centre_eV": null, "lower_mark_eV": null, "upper_mark_eV": -2.0}, "Te 5s": {"electrons_per_atom": 1.8, "centre_eV": -10.81, "lower_mark_eV": -12.2, "upper_mark_eV": -5.4}, "Te 5p": {"electrons_per_atom": 4.2, "centre_eV": -2.27, "lower_mark_eV": -5.6, "upper_mark_eV": -0.6}, "I 5p": {"electrons_per_atom": 5.1, "centre_eV": -2.28, "lower_mark_eV": -4.7, "upper_mark_eV": -0.8}}, "shares_within_0.3_eV_of_the_valence_band_top_percent": {"Te 5p": 67, "I 5p": 15, "Si 3p": 11, "Te 5s": 1, "the rest": 6}, "shares_within_0.3_eV_of_the_conduction_band_bottom_percent": {"Te 5p": 27, "Si 3p": 20, "Te 5s": 10, "I 5p": 8, "the rest": 35}, "shares_of_the_highest_filled_state_percent": {"Te 5p": 73, "Si 3p": 13, "I 5p": 8, "Te 5s": 1, "the rest": 6}, "shares_of_the_lowest_empty_state_percent": {"Te 5p": 28, "Te 5s": 14, "Si 3p": 10, "I 5p": 9, "the rest": 38}}, "structure": {"cell": {"a": 15.062, "b": 3.91, "c": 7.976, "beta": 115.53}, "sites": [["Si", "4i", 0.0244, 0, 0.1603], ["Te", "4i", 0.3612, 0, 0.692], ["I", "4i", 0.1238, 0, 0.7873]], "relaxed_in": "r²SCAN+rVV10", "starting_structure": "a calculated one from the Alexandria database"}, "ground_state": {"method": "r²SCAN+rVV10", "program": "our DFT code", "energy_above_hull_meV_per_atom": 25, "magnetic_order": "none"}, "notes_on_the_results": {"notes": ["Part of Si 3p lies far down, among the s bands, which pull its lower mark down to −11.8 eV, and can pull its centre too, which comes out at −4.85 eV, so neither is given as a value.", "The remaining notes are on the crystal's structure and ground state.", "The crystal's relaxation moved far from the starting structure."]}, "run_times": {"this_property": ["Our DFT code, r²SCAN+rVV10 single point with density of states (6 atoms, 196 k-points, 1,800-point k-mesh for the density of states): 67 s on 16 vCPUs (Intel Xeon)."]}}